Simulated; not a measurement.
{"formula": "Na3LaU2N6", "space_group": "C2/m", "property": "band gap", "method": {"name": "HSE06, without phonons or spin–orbit coupling, but for the values that name the coupling", "program": "dft", "known_error": "In our three tests on gaps that end in an empty f level, HSE06 without spin–orbit coupling lay 0 to 1.1 eV above the measured optical gap."}, "notes": ["The change that spin–orbit coupling makes to the gap is from HSE06 made self-consistent with it.", "Coordinates of k are in the reciprocal axes of the conventional cell.", "The remaining notes are on the crystal's structure and ground state.", "In our tests against measurement, r²SCAN bound U₂N₃ too strongly, by 0.12 to 0.15 eV per atom, though it had UN's formation energy right."], "values": {"band_gap_eV": 2.26, "gap_type": "indirect", "valence_top_at": "zone-boundary point k = (0, 0, 0.5)", "conduction_bottom_at": "zone-boundary point k = (0.5, 0.5, −0.5)", "least_direct_gap_eV": 2.33, "least_direct_gap_at": "zone-boundary point k = (0, 0, 0.5)", "band_gap_with_spin_orbit_eV": 1.99, "least_direct_gap_with_spin_orbit_eV": 2.1}, "structure": {"cell": {"a": 15.347, "b": 3.588, "c": 6.962, "beta": 101.88}, "sites": [["Na", "2a", 0, 0, 0], ["Na", "4i", 0.3257, 0, 0.6605], ["La", "2c", 0, 0, 0.5], ["U", "4i", 0.331, 0, 0.1649], ["N", "4i", 0.1644, 0, 0.6401], ["N", "4i", 0.1898, 0, 0.057], ["N", "4i", 0.4648, 0, 0.2397]], "relaxed_in": "r²SCAN", "starting_structure": "a calculated one from the Alexandria database"}, "ground_state": {"method": "r²SCAN", "program": "dft", "energy_above_hull_meV_per_atom": 0, "band_gap_eV": 1.04, "band_gap_with_spin_orbit_eV": 0.82, "magnetic_order": "none"}, "run_times": {"this_property": ["HSE06 single point with band energies, 2 runs (12 atoms): 27 s (25 k-points, bands at 2 k-points) and 37 min (96 k-points, bands at 3 k-points) on 16 vCPUs (AMD EPYC).", "HSE06+SOC single point with band energies (12 atoms, 25 k-points, bands at 2 k-points): 4.5 min on 16 vCPUs (Intel Xeon).", "Together these used 11 vCPU-hours."]}}